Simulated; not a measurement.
{"formula": "ThCr4Al8", "space_group": "I4/mmm", "property": "altermagnetism and spin splitting", "method": {"name": "r²SCAN", "program": "dft", "known_error": "Its classing of a given order agreed with a second analysis for all 137 antiferromagnets in our tests, so it is as sure as the calculated order and structure."}, "notes": ["The values leave out spin–orbit coupling.", "The remaining notes are on the crystal's structure and ground state.", "r²SCAN puts the magnetic metals Cr, Fe and Co too low in energy beside many of their compounds, so one that has been made can seem unstable, most of all where that element is among its competing phases.", "r²SCAN can give a metal moments that are too large, or that the real one lacks, and can choose the wrong order."], "structure": {"cell": {"a": 9.096, "c": 5.186}, "sites": [["Th", "2a", 0, 0, 0], ["Cr", "8f", 0.25, 0.25, 0.25], ["Al", "8i", 0.3529, 0, 0], ["Al", "8j", 0.2753, 0.5, 0]], "relaxed_in": "r²SCAN", "starting_structure": "a calculated one from the Materials Project"}, "values": {"is_altermagnet": false, "largest_spin_moment_within_a_sphere_μB": 2.89, "best_other_order_less_best_altermagnet_meV_per_magnetic_atom": -145}, "ground_state": {"method": "r²SCAN", "program": "dft", "energy_above_hull_meV_per_atom": 6, "magnetic_order": "antiferromagnetic"}, "notes_on_the_results": {"notes": ["In the calculated order, spins are opposed in all of the Cr–Cr pairs at 2.59 Å. The real crystal's pattern can be another.", "It isn't an altermagnet, since a translation takes one spin's atoms to the other's, which makes the two spins' bands the same at every k-point. Of the orders that were searched, the best altermagnet lies 145 meV per Cr higher. That compares the best order of each sort on the structure and k-points of the search's rougher runs, and so leaves out what each gains by relaxing."]}}